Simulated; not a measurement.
{"formula": "Mg2BrCl3", "space_group": "R-3m", "property": "point defect", "of": {"defect": "Mg vacancy", "site": ["Mg", "3a", 0, 0, 0]}, "method": {"name": "r²SCAN+rVV10 supercell at one k-point, searched from several starting structures in PBEsol, corrected for its size, and set against HSE06's band edges", "program": "VASP 6.6.1, with our DFT code for the band edges and the permittivity, and pydefect 0.10.1 for the correction", "known_error": "This sort of defect wasn't checked systematically, but donors' levels deeper than 0.1 eV were 0.4 eV from measured ones on average, and anion vacancies' 0.6 eV, and localised holes were up to 0.8 eV too deep; formation energies were 0.5 eV off for Schottky and Frenkel pairs, nearly all in halides, and a like calculation of neutral oxygen vacancies was 0.8 eV off."}, "notes": ["Charges from +2 to −2 were calculated, in a supercell of 48 atoms whose images lie 10.4 Å apart. There, at one mean-value k-point, away from Γ, VASP relaxed 29 defect structures with PBEsol, and then, with r²SCAN+rVV10, the best at each charge that the defect held. A relaxation stops, often at its first step in the second functional, once it is predicted to gain under 4 meV more in the first or 8 meV in the second, and that gain is counted. One that runs out of steps may have up to 50 meV left. The size correction (after Kumagai and Oba) uses a static permittivity of 3.5 to 6.3 by axis. Of two sites it is on the one that is lowest at a charge of −2, by 0.09 eV in PBEsol. Its other charges were started only there, and on another site its levels may differ.", "The remaining notes are on the crystal's structure and ground state.", "The gap of a halide in r²SCAN+rVV10 is typically 25 to 35% too narrow, by our tests."], "caution": "Some of these results are doubtful; see the notes after them.", "structure": {"cell": {"a": 7.346, "c": 18.01}, "sites": [["Mg", "3a", 0, 0, 0], ["Mg", "9e", 0.5, 0, 0], ["Br", "6c", 0, 0, 0.2459], ["Cl", "18h", 0.1657, 0.8343, 0.5921]], "relaxed_in": "r²SCAN+rVV10", "starting_structure": "a calculated one from the Alexandria database"}, "values": {"host_band_gap_eV": 6.52, "stable_charges": null, "transition_levels": [{"charges": "+1/0", "above_valence_band_eV": null, "below_conduction_band_eV": null}, {"charges": "0/-1", "above_valence_band_eV": null, "below_conduction_band_eV": null}, {"charges": "-1/-2", "above_valence_band_eV": 2.56, "below_conduction_band_eV": 3.96, "kind": "hole localised at the defect"}], "formation_energy_with_fermi_level_at_valence_band_top_eV": {"+2": 5.13, "+1": 4.78, "0": null, "-1": 5.74, "-2": 8.3}, "formation_energy_with_fermi_level_in_mid_gap_eV": 1.78, "growth_for_these_energies": {"favours_the_defect": "most", "chemical_potentials_from_elements_at_0_K_eV": {"Mg": -2.97}, "in_equilibrium_with": ["Br₂ gas at 1000 K and 1 bar", "solid MgBr₂ from the Materials Project"]}, "opposite_growth": {"chemical_potentials_from_elements_at_0_K_eV": {"Mg": 0.0}, "in_equilibrium_with": ["elemental Mg"], "adds_to_formation_energy_eV": 2.97}, "unpaired_electrons": {"+1": 1, "0": 0, "-1": 1, "-2": 0}, "capture_of_a_carrier": {"charge_before": -1, "captures": "electron", "zero_phonon_line_eV": 3.96, "relaxation_energy_eV": 1.6, "mean_phonon_energy_meV": 30, "huang_rhys_factor": 52.9, "classical_barrier_to_nonradiative_capture_eV": 0.88, "emission_peak_if_radiative_eV": 2.37, "emission_width_at_300_K_eV": 0.71}}, "ground_state": {"method": "r²SCAN+rVV10", "program": "our DFT code", "energy_above_hull_meV_per_atom": 5, "magnetic_order": "none"}, "notes_on_the_results": {"notes": ["Aligned by the mean electrostatic potential, HSE06's valence-band top lies 0.54 eV below r²SCAN+rVV10's, and its conduction-band bottom 0.04 eV above r²SCAN+rVV10's, whose gap is 5.94 eV with the supercell's settings. Unless it is said below, a deep level stays put while those edges move, so its depth changes by that edge's shift.", "The charges' crossing (+1/−2) lies 1.17 eV above the valence-band top. At the level (−1/−2) the hole is localised on a pair of Cl that were 3.66 Å apart. Its energy is taken from the orbital that it empties, in the distorted cell with that orbital filled, since r²SCAN would spread it out, and moves with the valence-band top from r²SCAN to HSE06.", "At a charge of −2, its 6 nearest Cl (at first 2.52 Å away) move about 0.2 Å outwards. At a charge of +1, with one unpaired electron and 92% of the atoms' spin on three Cl, one Cl atom nearby moves 2.2 Å, into the empty site, and then has 2 Cl at 2.19 to 2.42 Å. At a charge of −1 the defect has the localised hole. It is shared by two Cl, which close from 3.66 to 2.75 Å and hold 49% of its orbital each.", "At a charge of +2 it or the atoms near it can rearrange, but the best such structure that was found misses being stable by 0.35 eV where it comes nearest: one Cl atom nearby moves 2.3 Å, into the empty site, and then has 4 Cl at 2.27 to 2.38 Å.", "These energies put the crystal 5 meV per atom above its competing phases of other formulas, which is within the functional's error, so it is taken as level with them, which narrows the chemical potentials' range or fixes them.", "At a charge of −1 the defect can capture an electron from the conduction-band bottom, which frees 3.96 eV. The atoms then move, by 5.4 amu^½ Å in mass-weighted distance, and give 1.60 eV to phonons, so the emission peaks at 2.37 eV. Of that relaxation, 0.33 eV is the correction for the cell's size, mostly for the ions' polarisation beyond it. The motion and its forces are only those within the cell. By the forces that set off that motion, the phonons' mean energy is 30 meV, and so the Huang–Rhys factor is 53. That makes the band 0.52 eV wide at half its height in the cold, and 0.71 eV at 300 K. The two states' parabolas cross 0.88 eV up, which is the classical barrier to capture without light. Any error in HSE06's gap passes into these energies. Stiff modes rule the phonons' mean energy, so the Huang–Rhys factor is a lower bound. In our tests in GaN, this method's emission peaks were 0.15 to 0.9 eV too low.", "At a charge of 0 at least one starting structure didn't settle, or rearranged the whole cell, and is left out. At a charge of 0 or above, the vacancy's holes can bond the anions around it in many ways. So further starting structures brought those anions together, or moved one towards the empty site. The most promising new structures, if any, were also relaxed in r²SCAN+rVV10, and count where it finds them clearly lower. A still lower one isn't ruled out.", "The closed shell at a charge of 0 came out unstable beside a stable open one, from whose structure it wasn't started. So a lower form or spin of it may have been missed, and its energy and levels aren't settled. By this method a hole also traps itself in the perfect crystal, by 0.65 eV, so no more than the rest of its depth binds it to the defect.", "These numbers aren't settled, and are only for information. The charges that came out stable are +1, −1 and −2. With the Fermi level at the valence-band top, the formation energy came out at 5.48 eV at a charge of 0. Counted from the valence-band top, the runs put the level (+1/−1) at 0.48 eV.", "Br₂ and Cl₂ are taken as no richer than at 1000 K and 1 bar, and all else is at 0 K. With the Fermi level less than 2.37 eV below the conduction-band bottom its energy is below zero, so it would form until it had pushed the Fermi level back.", "The size correction reaches 1.6 eV, so the energy at a charge of −2 is less sure. Its structure at a charge of 0 isn't described here, and may differ by bonds that are broken or made. Only the nearest neighbours are listed, so longer bonds may be left out. HSE06 often makes so wide a gap too narrow, by a few tenths of an eV or, in the widest, by over 2 eV, so levels may lie further from one edge or both than is given, and one just inside the true gap may be missed. The edges' error also passes into the formation energies of charged states, and of those with a shallow or localised carrier."]}, "run_times": {"this_property": ["Our DFT code, r²SCAN single point, 2 runs (12 atoms): 6 s (3×3×3 k-mesh) and 7 s (5×5×5 k-mesh) on 4 vCPUs.", "Our DFT code, r²SCAN single point with band energies, 3 runs (12 atoms): from 6 s (3×3×3 k-mesh, bands at 3 k-points) to 8 s (4×4×4 k-mesh, bands at 4 k-points) on 4 vCPUs, summing to 22 s.", "Our DFT code, HSE06 single point (12 atoms, 25 k-points): 17 s on 16 vCPUs (Intel Xeon).", "Our DFT code, r²SCAN DFPT Γ-point phonons, permittivity and Born charges with their ground state (12 atoms, 3×3×3 k-mesh, further k-points of its own for the field's response): 21 s on 16 vCPUs (Intel Xeon).", "pydefect, finite-size charge corrections, 32 runs: 1 to 3 s each on 4 vCPUs, summing to 66 s.", "Its runs, timed or not, include those on the perfect crystal, and any on an element, but not those behind its hull of competing phases."]}}